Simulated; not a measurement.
{"property": "adsorption energy", "adsorbate": "WCl5", "adsorbate_name": "tungsten pentachloride", "adsorbate_formula": "Cl5W", "surface": "bare rutile TiO₂(110)", "series": ["Adsorption of compounds of W on bare rutile TiO₂(110), changing the ligands", "Adsorption of the compounds MCl5 on bare rutile TiO₂(110), changing the central atom M", "Adsorption of WCl5 on rutile TiO₂(110), changing how the surface is ended"], "definition": "The energy of the slab with one adsorbate, less those of the relaxed clean slab and the free adsorbate, so that a negative one means binding. It has no zero-point, thermal or spin–orbit term.", "method": "Plane-wave PAW DFT in our DFT code, with a dipole correction and Gaussian smearing of 0.01 eV, extrapolated to none. r²SCAN+rVV10 relaxed the slabs at a cutoff of 570 eV with a shifted 2×2 mesh. rev-vdW-DF2, RPBE-D3 and HSE06-D3 are self-consistent single points on those structures, at 510 eV. D3 is the dftd3 library's, with zero damping for RPBE and Becke–Johnson damping for HSE06. VASP 6.6.1 repeated the main single points at 600 eV, from two starts of the spins and with a free moment. The free adsorbate is in a box, at Γ. Our DFT code's cutoffs are the middle of a smooth edge, and its single points have its search for lower electronic states. Its runs with the adsorbate are spin-polarised, with the total moment held. This state may have a partly filled band, so it and the clean slab also had single points with a shifted 4×4 mesh. Those move its energy in r²SCAN+rVV10 only by 0.00 eV, and the first mesh's values are kept.", "slab": "The slab was cut from the bulk crystal, with 3 trilayers, of which the lowest is held. Its back has split water, which stands in for the crystal below. Its cell has 78 O, 12 H and 36 Ti, and one adsorbate on one side, which is 0.87 per nm².", "search": "The learned potential PET-MAD with D3 and another learned potential proposed poses from 208 starts and 48 further moves. DFT took a few steps in 12 trials, and went on to relax 6. The search was for the whole molecule, and didn't look for its reactions, whose products may lie much lower. Starts were put in contact, so a barrier may lie between the gas and a structure here.", "known_errors": "Against 25 measured energies of small molecules on bare MgO, TiO₂ and ZnO, r²SCAN+rVV10 passed our check. It missed them by 0.12 eV on average (20% of their mean), always binding too strongly, and changes between like cases by 0.08 eV (23%). The other methods' errors in the energies were 9% in rev-vdW-DF2, 17% in RPBE-D3, 24% in HSE06-D3 and 19% in ωB97M-V. None of those adsorbates had Cl or W, so this case counts as unchecked. In 76 adsorptions of molecules on silicon and, less often, its oxide and nitride, mostly weak ones, the mean differences from our values corrected to CCSD(T) were 8% (0.05 eV) for r²SCAN+rVV10, 10% for rev-vdW-DF2, 12% for ωB97M-V, 15% for RPBE-D3 and 17% for HSE06-D3. In 70 random cases, two searches that were at least as thorough as this one differed by over 0.05 eV in five (by up to 1.2 eV, or about 50%), and in a sixth only one of them found a minimum with the molecule whole. So a lower structure is missed in a few per cent or more. In 25 cases, 1.3 to 2 times the area moved the energy by 0.02 eV on average (1%), and 0.19 at most. In 27 cases on nine crystalline faces, a slab half as thick again moved it by 0.01 eV on average (1%) and 0.08 at most, but on rutile TiO₂(110) the thickness moved it by up to 0.3 eV (12%).", "notes": ["Binding on this face swings with the number of layers. On the bare slab, split water is bound about 0.1 eV (8%) more strongly than the mean for six and seven layers, and NH₃ within 2% of it. The slab's highest filled level lies in its lower half, about 0.3 eV inside the upper half's gap."], "doubts": ["Some of these results are doubtful; see the notes after them."], "adsorption_energy_eV": {"r²SCAN+rVV10": -1.31, "rev-vdW-DF2": -1.29, "RPBE-D3": -1.32, "HSE06-D3": -1.27, "r²SCAN+rVV10 in VASP": null}, "why_null": {"r²SCAN+rVV10 in VASP": "Its self-consistent calculation didn't converge in its time."}, "agreement": "The 4 functionals agree on the sign. They span 0.05 eV, or 4% of r²SCAN+rVV10's value.", "lower_product_from_another_start": {"about": "So in r²SCAN+rVV10 the whole adsorbate is at best metastable. The barrier to this wasn't calculated and may be high, and other products may lie lower.", "binding": "It is split into Cl3W (bonded to the surface's O and Ti) and 2 × Cl (bonded to the surface's Ti). Within the adsorbate 2 W–Cl bonds opened.", "energy_from_the_same_zero_eV": {"r²SCAN+rVV10": -3.26, "rev-vdW-DF2": -2.85, "RPBE-D3": -2.56, "HSE06-D3": -3.59}}, "log10_of_the_desorption_rate_per_s": {"about": "Only an estimate, which takes the binding energy for the barrier. Its prefactor of 1e16 per second is assumed, and could be off by two or three powers of ten. Each 0.1 eV of error in the energy is about another, and r²SCAN+rVV10 mostly binds too strongly, so the true rate is probably higher, and may lie outside the range. A reaction may come first.", "150 °C": {"r²SCAN+rVV10": 0, "range_over_the_functionals": [0, 1]}, "300 °C": {"r²SCAN+rVV10": 4, "range_over_the_functionals": [4, 5]}}, "in_r²SCAN+rVV10": {"geometry": {"about": "A bond here is a distance within 0.4 Å of the sum of two covalent radii, or 0.3 Å with H.", "binding": "Its W is bonded to 1 O of the surface.", "bonds_to_the_surface": {"adsorbate W (which had bonds to 5 Cl) to surface O (which had bonds to 2 Ti)": {"ang": [1.9], "bond_index_ICOBI": [0.93]}}, "height_of_its_lowest_Cl_over_the_outermost_O_ang": 2.04, "its_most_changed_bonds_free_and_adsorbed_ang": {"W–Cl": [[2.225, 2.319], [2.237, 2.325], [2.234, 2.293], [2.309, 2.325]]}, "largest_move_in_the_slab_but_for_H_ang": {"Ti": 0.19}, "shortest_distance_to_its_periodic_images_ang": 6.44}, "parts_of_the_energy_eV": {"straining_the_slab": 1.72, "straining_the_adsorbate": 1.06, "between_its_periodic_images_without_the_slab": 0.0, "joining_the_two_in_those_shapes": -4.09}, "rVV10's_term_within_the_whole_eV": -0.58, "bader_charges_e": {"net_on_the_adsorbate's_atoms": 0.18, "at_its_closest_bonds_before_and_after": {"adsorbate W (which had bonds to 5 Cl)": [2.25, 2.59], "surface O (which had bonds to 2 Ti)": [-1.04, -1.17]}}, "dipole_of_the_free_adsorbate_debye": 0.58, "shift_of_the_vacuum_level_on_adsorption_eV": 0.81, "moments_muB": {"free_adsorbate": 1.0, "clean_slab": 0.0, "slab_with_the_adsorbate": 1.0, "of_which_on_the_adsorbate_by_hirshfeld": 0.34, "largest_on_an_atom_of_the_slab": {"Ti": 0.06}}, "vibrations": {"about": "Harmonic and unscaled. The slab is fixed but for atoms bonded to the adsorbate (unless 6.5 or more times as heavy as their partner), so some modes are partly the slab's. The zero-point change is with all of it fixed. The adsorbed list has only modes with over 12% of their kinetic energy on the adsorbate, so it may lack the W–O stretching against the surface, in which mostly the slab's lighter atom moves. Modes against the surface are rough, and those under 100 cm⁻¹ aren't listed.", "free_per_cm": [420, 410, 390, 362, 335, 188, 169, 166, 143, 108], "adsorbed_per_cm": [381, 350, 332, 327, 325, 306, 191, 190, 184, 182, 143, 138, 130], "change_of_zero_point_energy_on_adsorption_eV": 0.03}, "structure": {"about": "In Å, from the slab's nearest atom, with z along the outward normal.", "cell_ang": [[10.972, 0.0, 0.0], [3.312, 10.46, 0.0], [0.0, 0.0, 31.0]], "adsorbate": ["W -0.02 0.03 1.90", "Cl -0.35 -2.26 1.96", "Cl 2.27 -0.35 1.96", "Cl 0.30 2.33 1.90", "Cl -2.31 0.42 1.90", "Cl -0.05 0.07 4.20"], "nearest_atoms_of_the_slab": ["O 0.00 0.00 0.00", "O -2.38 -1.76 -0.22", "O 2.39 1.73 -0.22", "O -2.35 0.73 -1.33", "O 0.02 2.46 -1.33", "O 2.37 -0.76 -1.30", "O 0.01 -2.49 -1.30", "Ti 1.30 0.93 -1.37", "Ti -1.27 -0.96 -1.37", "Ti -4.28 0.86 -1.58"]}}, "orbital_levels_from_the_vacuum_eV": {"about": "A thin slab's edges differ from a thick crystal's, and may be those of either face. An empty level within 1.2 eV of the vacuum is left out.", "r²SCAN+rVV10": {"clean_slab_over_the_whole_zone": {"highest_filled": -7.53, "lowest_empty": -5.3}, "free_adsorbate": {"highest_filled": -5.87, "lowest_empty": -5.34}, "clean_slab_on_the_mesh": {"highest_filled": -7.59, "lowest_empty": -5.22}, "with_the_adsorbate_on_the_mesh": {"highest_filled": -6.08, "lowest_empty": -6.0, "shares_of_those_on_the_adsorbate": [0.0, 0.96]}}, "HSE06": {"clean_slab_over_the_whole_zone": {"highest_filled": -8.26, "lowest_empty": -4.88}, "free_adsorbate": {"highest_filled": -6.64, "lowest_empty": -5.09}, "clean_slab_on_the_mesh": {"highest_filled": -8.33, "lowest_empty": -4.82}, "with_the_adsorbate_on_the_mesh": {"highest_filled": -6.26, "lowest_empty": -6.26, "shares_of_those_on_the_adsorbate": [0.97, 0.96]}}}, "notes_on_the_results": {"doubts": ["In HSE06, our DFT code gave the warnings gap_may_close and unstable_filling for the slab with the adsorbate.", "With the adsorbate the slab has little or no gap in r²SCAN+rVV10, so the energy may depend more than usual on the cell, the mesh and the functional."]}, "runs_below": "They are those on the slab with its adsorbate, and any that ran out of memory. The references' had like inputs, and are left out with their warnings. The first steps were stopped after six on purpose, which our DFT code can call a failure.", "run_times": ["relaxations with a learned potential, and not DFT (132 atoms): 39 s on one shared H100.", "search for poses with the learned potential PET-MAD-S 1.6.0 and D3 (132 atoms): 832 s on 16 vCPUs (Intel Xeon).", "r²SCAN+rVV10 first steps from several poses in our DFT code, 4 runs (132 atoms): 757 to 3,150 s each on 16 vCPUs (AMD EPYC, Intel Xeon).", "r²SCAN+rVV10 relaxation in our DFT code, 6 runs (132 atoms): 277 to 2,820 s each on 16 vCPUs (AMD EPYC, Intel Xeon).", "r²SCAN+rVV10 forces at displaced structures, for vibrations, in our DFT code (132 atoms): 9,679 s on 16 vCPUs (Intel Xeon).", "r²SCAN+rVV10 single point in our DFT code, 2 runs (132 atoms): 479 to 746 s each on 16 vCPUs (AMD EPYC, Intel Xeon).", "rev-vdW-DF2 and RPBE single points in our DFT code, 2 runs (132 atoms): 460 to 489 s each on 16 vCPUs (AMD EPYC).", "run in our DFT code that needed more memory, 3 runs: 1,511 to 3,244 s each on 16 vCPUs (AMD EPYC, Intel Xeon).", "run in our DFT code that needed more memory, 2 runs: 3,315 to 3,848 s each on 32 vCPUs (AMD EPYC).", "HSE06 single point in our DFT code (132 atoms): 1,736 s on 60 vCPUs (AMD EPYC).", "HSE06 single point in our DFT code (132 atoms): 1,639 s on 32 vCPUs (AMD EPYC).", "ωB97M-V single point in our DFT code (132 atoms): 5,219 s on 60 vCPUs (AMD EPYC).", "r²SCAN+rVV10 single point in our DFT code (132 atoms): 1,305 s on 32 vCPUs (Intel Xeon)."]}